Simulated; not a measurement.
{"formula": "Y4ZnN3", "space_group": "P6_3/mmc", "property": "relaxed structure and formation energy", "method": {"name": "r²SCAN", "program": "dft", "known_error": "On compounds other than oxides and halides in our tests, it missed measured formation enthalpies by 0.06 eV per atom and volumes by 1.6% on average. Its competing phases and elements may have used any of our builds. Put on one zero, their energies agreed within 0.13 meV per atom in nine of ten, but about one magnetic run in fifty ended in another state."}, "notes": ["A learned potential took the relaxation's first steps, and DFT finished it. No distortion of lower symmetry was looked for, except any that an order of spins or orbitals brings, so the crystal may be unstable against one.", "The hull is built from a list of measured and predicted phases of these elements, in the same method. Most of those were relaxed by a learned potential and then loosely by DFT, which in a few left the potential's cell as it was.", "In our tests the cohesive energies of 22 transition metals missed by 0.4 eV per atom on average, and a compound carries its elements' errors in proportion.", "The states at the Fermi level are averaged over about 0.1 eV.", "A label such as Y1 counts that element's sites, in the structure's order.", "The formation energy is relative to hcp Y (ferromagnetic in r²SCAN, unlike the real metal; the moments lower that metal by about 40 meV per Y atom), hcp Zn and N₂ molecules.", "Our list of phases has no other structure of this formula, so none was compared."], "caution": "Some of these results are doubtful; see the notes after them.", "structure": {"cell": {"a": 3.477, "c": 26.244}, "sites": [["Y", "4e", 0, 0, 0.1582], ["Y", "4f", "1/3", "2/3", 0.0525], ["Zn", "2c", "1/3", "2/3", 0.25], ["N", "2a", 0, 0, 0], ["N", "4f", "1/3", "2/3", 0.6097]], "relaxed_in": "r²SCAN", "before_relaxation": {"source": "a calculated one from the Open Quantum Materials Database", "space_group": "P6_3/mmc", "cell": {"a": 3.478, "c": 26.272}, "sites": [["Y", "4e", 0, 0, 0.1584], ["Y", "4f", "1/3", "2/3", 0.0525], ["Zn", "2c", "1/3", "2/3", 0.25], ["N", "2a", 0, 0, 0], ["N", "4f", "1/3", "2/3", 0.6099]]}}, "values": {"formation_energy_eV_per_atom": -1.469, "energy_above_hull_meV_per_atom": 97, "cohesive_energy_eV_per_atom": 5.51, "band_gap_eV": 0.0, "states_at_fermi_level_per_eV_per_atom": 0.28, "unenhanced_sommerfeld_coefficient_mJ_per_K2_per_mol_of_atoms": 0.66, "density_g_per_cm3": 5.6, "volume_Å3_per_atom": 17.17, "magnetic_order": "ferromagnetic", "kind_of_order_is_decided_in_this_method": false, "net_moment_μB_per_formula_unit": 0.66, "dimensions_of_bonding": 3, "is_polar": false, "nearest_neighbours_Å": {"Y–N": 2.38, "Y–Zn": 3.14}, "neighbours": {"Y1": "3 N at 2.38 Å, 3 Zn at 3.14 Å and 9 Y (3 at 3.42 and 6 at 3.48 Å)", "Y2": "6 N (3 at 2.43 and 3 at 2.51 Å) and 12 Y (3 at 3.41, 3 at 3.42 and 6 at 3.48 Å) [YN₆ octahedron]", "Zn": "6 Y at 3.14 Å", "N1": "6 Y at 2.43 Å", "N2": "6 Y (3 at 2.38 and 3 at 2.51 Å)"}, "shortest_distances_of_other_pairs_Å": {"Zn–Zn": 3.48}, "lowest_mixture_of_other_formulas": [{"formula": "YN", "space_group": "Fm-3m", "share_of_atoms": 0.667, "formation_energy_eV_per_atom": -1.959, "structure_is_from": "the Materials Project"}, {"formula": "Y3ZnN", "space_group": "Pnma", "share_of_atoms": 0.208, "formation_energy_eV_per_atom": -0.977, "structure_is_from": "Alexandria"}, {"formula": "YZn2", "space_group": "Imma", "share_of_atoms": 0.125, "formation_energy_eV_per_atom": -0.453, "structure_is_by_analogy": true}], "energy_above_that_mixture_meV_per_atom": 97}, "notes_on_the_results": {"notes": ["Through its 3 N, Y1 shares edges with 3 Y, and corners with 9 Y (Y–N–Y 94 to 176°). Through its 6 N, Y2 shares edges with 12 Y, and corners with 6 Y (Y–N–Y 176 to 180°). That count leaves out Zn.", "The magnetic order is undecided, since a rougher run with opposed spins, which are slight within the atomic spheres, ended near or below parallel spins and wasn't followed up. DFT often gives a metal weak moments that the real one lacks, so this one's may not be real."]}, "run_times": {"relaxation_and_ground_state": ["The learned potential PET-MAD, first guess at the structure, which DFT may not use (16 atoms): 21 s on 4 vCPUs (AMD EPYC).", "r²SCAN single point, 7 runs (16 atoms): from 6 s (200 k-points, light settings) to 45 s (200 k-points, spin-polarised, light settings) on 4 vCPUs, summing to 2.4 min.", "r²SCAN single point (32 atoms, 100 k-points, spin-polarised, light settings): 5 s on one H100 GPU.", "r²SCAN single point (32 atoms, 100 k-points, spin-polarised, light settings): 38 s on 16 vCPUs (AMD EPYC).", "r²SCAN relaxation, 2 runs (16 atoms, 242 k-points, 5 steps): 8 s and 17 s (spin-polarised) on 16 vCPUs (AMD EPYC).", "r²SCAN single point with band energies (16 atoms, 392 k-points, bands at 104 k-points, spin-polarised): 1.9 min on 4 vCPUs (Intel Xeon).", "Together these used 35 vCPU-minutes and 5 s of an H100."]}}